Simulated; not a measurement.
{"formula": "Rb4Zr6CCl18", "space_group": "C2/m", "property": "surface energy and band edges", "of": {"face": "(0 1 0)", "termination": "Cl, with 2 Cl at 0.13 Å beneath it as cut"}, "method": {"name": "r²SCAN+rVV10 on a slab, with HSE06 for the band edges that are marked so", "program": "dft", "known_error": "In our tests on ten faces, ionisation energies were on average 0.4 eV off in HSE06 and 0.8 in r²SCAN, and up to 1.1 and 1.7 too low (MgO), and seven faces' affinities 0.3 and 0.4 eV off on average, and up to 0.9 and 1.2; the surface energy is untested."}, "notes": ["The cut breaks 13.0 Rb–Cl (3.18 to 3.99 Å) bonds per nm², for the two new faces together.", "The slab is bare and stoichiometric. A learned potential (PET-OMat) chose its cut and starting positions, from which r²SCAN+rVV10 relaxed it, with its middle held. A reconstruction may have been missed.", "The remaining notes are on the crystal's structure and ground state.", "The gap of a halide in r²SCAN+rVV10 is typically 25 to 35% too narrow, by our tests."], "values": {"surface_energy_J_per_m2": 0.19, "ionisation_energy_eV": 4.85, "electron_affinity_eV": 3.46, "ionisation_energy_hse06_eV": 5.05, "electron_affinity_hse06_eV": 3.17, "gap_at_face_eV": 1.39, "tensile_surface_stress_averaged_over_directions_N_per_m": 0.1, "outer_atoms_move_out_from_slab_middle_A": {"Cl": -0.02}}, "structure": {"cell": {"a": 10.628, "b": 16.841, "c": 9.65, "beta": 115.7}, "sites": [["Rb", "8j", 0.0995, 0.3398, 0.3133], ["Zr", "4i", 0.1165, 0, 0.8473], ["Zr", "8j", 0.1475, 0.0959, 0.1522], ["C", "2a", 0, 0, 0], ["Cl", "4g", 0, 0.2131, 0], ["Cl", "4i", 0.2509, 0, 0.6808], ["Cl", "4i", 0.3293, 0, 0.3351], ["Cl", "8j", 0.0333, 0.1074, 0.3326], ["Cl", "8j", 0.1852, 0.2944, 0.672], ["Cl", "8j", 0.2067, 0.3928, 0.9992]], "relaxed_in": "r²SCAN+rVV10", "starting_structure": "a calculated one from the Materials Project", "slab": {"atoms": 87, "thickness_A": 25.3, "surface_cell": {"a": 9.65, "b": 10.63, "gamma": 64.3}}}, "ground_state": {"method": "r²SCAN+rVV10", "program": "dft", "energy_above_hull_meV_per_atom": 0, "magnetic_order": "none"}, "run_times": {"this_property": ["The learned potential PET-OMat, first guess at the structure, which DFT may not use (29 atoms): 13 s on 4 vCPUs (Intel Xeon).", "The learned potential PET-OMat, screening and relaxations of candidate slabs, 3 runs (at most 128 atoms): from 78 s (1 face) to 8.8 min (15 faces) on 16 vCPUs (AMD EPYC), summing to 13 min.", "r²SCAN+rVV10 relaxation in a fixed cell, 6 runs (4 k-points, cell with vacuum): from 28 s (58 atoms, 5 steps) to 79 s (87 atoms, 4 steps) on 16 vCPUs, summing to 5.4 min.", "r²SCAN+rVV10 single point, 12 runs: from 8 s (29 atoms, 18 k-points) to 89 s (87 atoms, 9 k-points, cell with vacuum) on 16 vCPUs, summing to 7.9 min.", "r²SCAN+rVV10 single point with band energies, 5 runs: from 14 s (29 atoms, 3×3×3 k-mesh, bands at 1 k-point) to 2.3 min (87 atoms, 9 k-points, bands at 14 k-points, cell with vacuum) on 16 vCPUs (Intel Xeon), summing to 5.6 min.", "HSE06 single point with band energies (29 atoms, 18 k-points, bands at 3 k-points): 41 s on 32 vCPUs (Intel Xeon).", "HSE06 single point, 3 runs (58 atoms, 4 k-points, cell with vacuum): 3.2 to 3.7 min each on 16 vCPUs (Intel Xeon), summing to 10 min.", "Together these used 12 vCPU-hours.", "These runs were for 3 cuts of its faces together."]}}